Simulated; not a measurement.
{"formula": "HfCoSi", "space_group": "Pnma", "property": "magnetic ordering temperature, exchange couplings and magnons", "method": {"name": "r²SCAN linear response, with a classical Monte Carlo", "program": "The DFT code and UppASD 6.0.2"}, "notes": ["The spins are turned slightly, with all the electrons free to relax, and the energy is mapped on E = −Σ J e·e over pairs of unit vectors, so a positive J favours parallel spins.", "The Curie–Weiss temperature is much rougher than an ordering temperature, and can have the wrong sign where couplings compete.", "A coupling's neighbours are the number of such pairs that an atom of its first site has, on average.", "The values leave out spin–orbit coupling.", "The remaining notes are on the crystal's structure and ground state.", "r²SCAN can give a metal moments that are too large, or that the real one lacks, and can choose the wrong order."], "caution": "Some of these results are doubtful; see the notes after them.", "structure": {"cell": {"a": 6.351, "b": 3.86, "c": 7.017}, "sites": [["Hf", "4c", 0.0041, 0.25, 0.1941], ["Co", "4c", 0.1508, 0.25, 0.5649], ["Si", "4c", 0.2834, 0.25, 0.8924]], "relaxed_in": "r²SCAN", "starting_structure": "a calculated one from the Materials Project"}, "values": {"curie_temperature_K": 139, "mean_field_temperature_K": 235, "curie_weiss_temperature_K": 235, "model_keeps_the_order": true, "magnon_bandwidth_meV": 291, "mean_spins_with_what_they_induce_μB": {"Co": 0.82}, "chief_couplings": [{"pair": "Co–Co", "distance_Å": 2.87, "neighbours": 2, "J_meV": 14.1}, {"pair": "Co–Co", "distance_Å": 3.86, "neighbours": 2, "J_meV": -4.0}, {"pair": "Co–Co", "distance_Å": 4.1, "neighbours": 2, "J_meV": 9.5}, {"pair": "Co–Co", "distance_Å": 4.2, "neighbours": 4, "J_meV": 3.4}, {"pair": "Co–Co", "distance_Å": 4.92, "neighbours": 2, "J_meV": 5.7}, {"pair": "Co–Co", "distance_Å": 5.63, "neighbours": 4, "J_meV": -2.9}]}, "ground_state": {"method": "r²SCAN", "program": "dft", "energy_above_hull_meV_per_atom": 0, "magnetic_order": "ferromagnetic"}, "notes_on_the_results": {"notes": ["In this calculation it is a metal.", "All of one atom's couplings add up to: Co +60.8 meV. The model fades them out between 12 and 24 Å, and each sum is of the faded ones, though the chief couplings are given whole.", "In the model this order is stable against every small turn, so no spiral, canting or other order lies lower.", "Moments this small change their size as they turn, which the model leaves out, so the temperatures may be wrong by a factor of two or more. Couplings that oppose this order cancel 40% of those that favour it. The Monte Carlo's figure is sensitive to errors in that share.", "The magnons are from linear spin-wave theory without anisotropy, and the stiffness D of ħω = Dq² is 137 meV Å², the geometric mean of three principal values that run from 18 to 810. That is an exchange stiffness A of 1.0 pJ/m. But the long waves depend too much on distant couplings for that to be given as a value. The higher magnons would be broadened by the electrons' spin flips. The model holds these small moments at a fixed size, so its magnons may be far off.", "The response is on a k-mesh of 512 points, with a smearing of 0.1 eV.", "A metal's distant couplings converge slowly. In our test on 142 metals of up to 16 atoms, by the force theorem, a k-mesh 1.5 times as fine, with the couplings faded out by 36 Å, changed the mean-field temperature by a median 1%. It changed those stiffnesses and magnon speeds that we would give as values by a median 3%, and one in ten by over 14%, and it reversed the order's stability against small turns in 9 of the metals."]}, "run_times": {"this_property": ["r²SCAN single point (12 atoms, 90 k-points, spin-polarised, light settings): 14 s on 4 vCPUs (AMD EPYC).", "r²SCAN single point with exchange couplings (12 atoms, 512 k-points, spin-polarised): 41 min on 8 vCPUs (Intel Xeon).", "UppASD, classical Heisenberg Monte Carlo temperature scan with the model's ground state and spin waves (4 spins and 2,652 couplings per cell, supercells of some thousands of spins): 4.3 min on 4 vCPUs (AMD EPYC).", "Together these used 5.8 vCPU-hours."]}}